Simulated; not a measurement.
{"formula": "LaMg11Ni", "space_group": "C2/m", "property": "plasma frequency and Fermi velocity", "method": {"name": "r²SCAN", "program": "The DFT code and BoltzTraP2 26.3.1", "known_error": "In our tests on 28 metals, its plasma frequencies missed the measured ones by 13% in the median and were mostly too high, most of all in the magnets Fe and FeSn, at 1.7 and 2.6 times the measured."}, "notes": ["BoltzTraP2 interpolated the bands from 4599 irreducible k-points. The sums over the Fermi surface are at 300 K, without spin–orbit coupling. The plasma frequency is Drude's, unscreened. All electrons are taken to have one mean free path λ, which isn't calculated. Correlations that make electrons heavier are left out."], "structure": {"cell": {"a": 5.659, "b": 14.401, "c": 7.634, "beta": 110.09}, "sites": [["La", "2a", 0, 0, 0], ["Mg", "2c", 0, 0, 0.5], ["Mg", "4e", 0.25, 0.25, 0], ["Mg", "8j", 0.095, 0.3973, 0.2263], ["Mg", "8j", 0.1898, 0.1691, 0.3624], ["Ni", "2d", 0, 0.5, 0.5]], "relaxed_in": "r²SCAN", "starting_structure": "a calculated one from the Alexandria database"}, "values": {"plasma_frequency_eV": 3.67, "rms_fermi_velocity_1e5_m_per_s": 4.79, "resistivity_times_mean_free_path_1e-16_ohm_m2": 19.2, "lowest_plasma_frequency_eV": 3.26, "highest_plasma_frequency_eV": 4.16, "resistivity_times_mean_free_path_along_best_axis_1e-16_ohm_m2": 16.7, "resistivity_times_mean_free_path_along_worst_axis_1e-16_ohm_m2": 21.4}, "ground_state": {"method": "r²SCAN", "program": "dft", "energy_above_hull_meV_per_atom": 33, "magnetic_order": "none"}, "notes_on_the_results": {"notes": ["The plasma frequency is 4.16 eV at 4° from a, 3.54 at 4° from the normal to the ab plane and 3.26 along b, with a root mean square of 3.67. On their own k-mesh, these sums have 0.50 states per eV and atom at the Fermi level.", "The resistivity times λ is 16.7 × 10⁻¹⁶ Ω m² at 5° from a, 20.1 at 5° from the normal to the ab plane and 21.4 along b, with a harmonic mean of 19.2."]}, "run_times": {"this_property": ["r²SCAN single point with band energies, 11 runs (13 atoms, 192 k-points): from 15 s (bands at 97 k-points) to 72 s (bands at 1,646 k-points) on 16 vCPUs, summing to 6.7 min.", "BoltzTraP2, band interpolation and Boltzmann transport, 4 runs (13 atoms, 7 bands): from 3 s (97 irreducible k-points) to 12 s (1,646 irreducible k-points) on 4 vCPUs (Intel Xeon), summing to 24 s.", "BoltzTraP2, band interpolation and Boltzmann transport (13 atoms, 7 bands, 4,599 irreducible k-points): 59 s on 32 vCPUs (Intel Xeon).", "Together these used 2.3 vCPU-hours."]}}